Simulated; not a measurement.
{"formula": "LaZnAsO", "space_group": "P4/nmm", "property": "point defect", "of": {"defect": "C on As's site"}, "method": {"name": "HSE06 supercell at one k-point, with the atoms held where r²SCAN left them after a search in PBEsol, and corrected for its size", "program": "VASP 6.6.1, with our DFT code for the band gap and the permittivities, and pydefect 0.10.1 for the correction", "known_error": "Only two deep acceptors' levels were checked, which were 0.06 and 0.13 eV deeper than measured; it binds localised holes less deeply than our study in r²SCAN, by up to 2 eV in the widest gaps."}, "notes": ["Charges from +1 to −1 were calculated, in a supercell of 64 atoms whose images lie 11.6 Å apart. There, at one mean-value k-point, away from Γ, VASP relaxed eight defect structures with PBEsol, and then, with r²SCAN, the best at each charge that the defect held. A relaxation stops, often at its first step in the second functional, once it is predicted to gain under 4 meV more in the first or 8 meV in the second, and that gain is counted. One that runs out of steps may have up to 50 meV left. The size correction (after Kumagai and Oba) uses a static permittivity of 20 to 26 by axis.", "Only the nearest neighbours are listed, so longer bonds may be left out."], "values": {"host_band_gap_eV": 1.31, "stable_charges": [0, -1], "further_charges_may_be_stable": true, "transition_levels": [{"charges": "0/-1", "above_valence_band_eV": 0.36, "below_conduction_band_eV": 0.95}]}, "structure": {"origin_choice": 2, "cell": {"a": 4.09, "c": 9.109}, "sites": [["La", "2c", 0.25, 0.25, 0.3662], ["Zn", "2a", 0.75, 0.25, 0], ["As", "2c", 0.25, 0.25, 0.8314], ["O", "2b", 0.75, 0.25, 0.5]], "relaxed_in": "r²SCAN", "starting_structure": "a calculated one from the Materials Project"}, "ground_state": {"method": "r²SCAN", "program": "our DFT code", "energy_above_hull_meV_per_atom": 0, "magnetic_order": "none"}, "notes_on_the_results": {"notes": ["VASP then ran HSE06 on two of the defect's structures and on the perfect cell, with the atoms held. Those are the states that were stable in r²SCAN or might become so, and the hybrid hasn't tested any other charge. The valence-band top is the perfect cell's highest level, moved by r²SCAN's step from its k-point to the true top, and the gap of 1.3 eV is HSE06's by our DFT code.", "As the Fermi level rises through the gap, the defect's charge goes from 0 to −1. (0/−1) lies 0.36 eV above the valence-band top and 0.95 eV below the conduction-band bottom. No positive state was found to be stable in the gap (but no starting structure put a second hole into the first one's distortion).", "Counting from the valence-band top, the study from r²SCAN's energies, in the same gap, has (0/−1) at 0.29 eV. That study's energy at a charge of 0 isn't plain r²SCAN's, whose self-interaction tends to spread a carrier. The trapped hole's energy is taken from its orbital, as calculated in the same structure without that carrier.", "At a charge of −1, it has 4 Zn at 2.13 Å and 4 La at 3.51 Å, where As had 4 Zn at 2.56 Å and 4 La at 3.41 Å. At a charge of 0, with one unpaired electron and 61% of the atoms' spin on one C, it has 4 Zn at 2.09 Å, where As had 4 Zn at 2.56 Å and 4 La at 3.41 Å (of which 4 La are now 3.69 to 3.75 Å away), and lies 0.5 Å off the site.", "The remaining notes are on the crystal's structure and ground state.", "At its size, the gap in r²SCAN is typically 20 to 40% too narrow, by our tests, and can be under half the real one."]}, "run_times": {"this_property": ["Our DFT code, r²SCAN single point (8 atoms, 64 k-points): 7 s on 4 vCPUs (AMD EPYC).", "Our DFT code, HSE06 single point with band energies (8 atoms, 147 k-points, bands at 3 k-points): 74 s on 16 vCPUs (AMD EPYC).", "Our DFT code, r²SCAN single point with band energies (8 atoms, 128 k-points, bands at 4 k-points): 8 s on 4 vCPUs (AMD EPYC).", "Our DFT code, r²SCAN DFPT Γ-point phonons, permittivity and Born charges with their ground state (8 atoms, 144 k-points, 1,152-point k-mesh for the density and further k-points of its own for the field's response): 57 s on 16 vCPUs (AMD EPYC).", "pydefect, finite-size charge corrections, 11 runs: 2 to 3 s each on 4 vCPUs (AMD EPYC), summing to 27 s.", "Its runs, timed or not, include those on the perfect crystal, and the semilocal search for the defect's structures."]}}